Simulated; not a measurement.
{"formula": "Pd8ZnAl2", "space_group": "Immm", "property": "electric field gradients and quadrupole couplings", "method": {"name": "r²SCAN", "program": "our DFT code", "known_error": "In our tests on 74 crystals, 83 quadrupole couplings of various elements lay typically 10% from the measured ones, and within 25% four times in five, though small ones can be far off."}, "notes": ["The gradients are for atoms at rest. Vzz is the tensor's principal value of largest size. A coupling is the size of eQVzz/h, for the isotope's tabulated quadrupole moment Q (Stone, IAEA, INDC(NDS)-0833, 2021). A site's number counts its element's sites in the structure's order."], "caution": "Some of these results are doubtful; see the notes after them.", "values": {"sites": {"Pd1": {"Vzz_1e21_V_per_m2": null}, "Pd2": {"Vzz_1e21_V_per_m2": -4.04, "asymmetry": 0.61, "isotope": "105Pd", "quadrupole_coupling_size_MHz": 64.5, "highest_NQR_line_MHz": 18.2}, "Pd3": {"Vzz_1e21_V_per_m2": 3.75, "asymmetry": 0.21, "isotope": "105Pd", "quadrupole_coupling_size_MHz": 59.9, "highest_NQR_line_MHz": 17.8}, "Zn": {"Vzz_1e21_V_per_m2": 1.06, "asymmetry": 0.16, "isotope": "67Zn", "quadrupole_coupling_size_MHz": 3.12, "highest_NQR_line_MHz": 0.933}, "Al": {"Vzz_1e21_V_per_m2": 0.39, "asymmetry": 0.68, "Vzz_axis": "along c", "isotope": "27Al", "quadrupole_coupling_size_MHz": 1.39, "highest_NQR_line_MHz": 0.387}}}, "structure": {"cell": {"a": 4.074, "b": 6.931, "c": 11.532}, "sites": [["Pd", "4g", 0, 0.3099, 0], ["Pd", "4i", 0, 0, 0.143], ["Pd", "8l", 0, 0.2189, 0.3407], ["Zn", "2b", 0, 0.5, 0.5], ["Al", "4j", 0.5, 0, 0.3034]], "relaxed_in": "r²SCAN", "starting_structure": "a calculated one from the Alexandria database"}, "ground_state": {"method": "r²SCAN", "program": "our DFT code", "energy_above_hull_meV_per_atom": 40, "magnetic_order": "none"}, "notes_on_the_results": {"notes": ["In 10²¹ V/m², Vzz comes out as −0.23 (asymmetry 0.86) at Pd1. That isn't given as a value, since it changes much with the k-points.", "At Al, a coarser mesh of k-points changes the gradient by 7%.", "By Löwdin's projections, Al's p orbital along the axis of Vzz holds 0.72 electrons, and the two across it 0.72 each on average. These counts move charge from anions to cations, so they compare only between sites with like neighbours, and to about 0.03 electron. In our tests an imbalance of under 0.2 electron followed the gradient poorly.", "The gradient at Pd2 and Pd3 is what is left of large parts that cancel. In our repeats of gradients over 0.3 × 10²¹ V/m² that passed our other checks, our DFT code's and VASP's sizes differed by over a quarter at 3 of 36 sites of Pd and 12 of 55 of Pt.", "At Pd2, Pd3 and Zn, a coarser mesh of k-points may change the gradient by up to a quarter, or by 0.04 × 10²¹ V/m² where it is small.", "Where the asymmetry is near 1, Vzz's sign and axis say little."]}, "run_times": {"this_property": ["Our DFT code, r²SCAN single point with electric field gradients (11 atoms, 1,152 k-points): 25 s on 16 vCPUs (Intel Xeon).", "Our DFT code, r²SCAN single point with electric field gradients (11 atoms, 540 k-points): 45 s on 4 vCPUs (Intel Xeon).", "Our DFT code, r²SCAN single point (11 atoms, 540 k-points): 64 s on 4 vCPUs (Intel Xeon).", "Together these used 14 vCPU-minutes."]}}